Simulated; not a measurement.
{"case": "H as an interstitial at the interface of Sc₃Si₅(11-20) on Si(001)", "method": "The results below are calculated by density functional theory, and not measured. Each follows the name of its functional. The learned potential PET-MAD relaxed 321 starting structures. From its lowest, the roomiest holes, forms found in other regions and displacements of the best, r²SCAN in our DFT code (PAW, 500 eV, Gaussian smearing of 0.1 eV) relaxed 33 to 0.02 eV/Å on a shifted 3×2 k-mesh, and gave the listed sites' values on 6×4. The slab has a dipole correction. Its two ends are held, at the distance that PET-MAD's relaxation or else the clean cell gave, unless r²SCAN's stress across it was over 0.3 GPa and so reset that. HSE06, also in our DFT code, ran on the whole cell at r²SCAN's structures. Its value is its difference from r²SCAN on 3×2, added to r²SCAN's. Taking that on 2×1 instead moves the energies and shifts that are given by up to 0.09 eV. For 3 of HSE06's sites our DFT code warned that a state with a gap or unpaired electrons might lie lower, which wasn't pursued. Band edges are the bulk crystal's in the same functional, placed in the cell by the potential at its atoms. For the lower density, only each region's lowest site, and any undistorted rival of a distorted one, were relaxed again by r²SCAN in a wider cell, with spin where they had it and values on 3×3. The meshes leave a change of under about 0.03 eV between the densities unresolved. A site has spin only where a moment is given. Nothing has spin–orbit coupling.", "check_against_measurements": "This method failed its check against measurements: r²SCAN missed 14 segregation and partition energies at silicides and germanides by 0.46 eV (root mean square), against 0.28 eV for guessing zero, though nearly all of those rest on one study each and about half weren't at equilibrium. Its shifts at the lowest site missed 22 measured changes in the effective barrier, mostly at unknown densities of dopant, by 0.26 eV, against 0.29 eV for guessing no change, and had the right sign for only 11 of the 15 that were 0.1 eV or more. No measurement tested the segregation energy from the semiconductor's interior, which site is lowest, the barriers themselves, or any value in HSE06 or at the lower density.", "numerical_checks": "In 24 cases at contacts, r²SCAN single points in VASP came within 0.08 eV of our DFT code's for one segregation energy each and any shift, and a finer k-mesh moved those by up to 0.04 eV. A longer search found no lower site for that energy but for a form of Se in Si that only a dense sheet can take. A slab thinner by a fifth moved four dopants' energies at one contact by up to 0.07 eV from the semiconductor's interior and 0.13 eV from the metal's.", "limits": "This is one ordered interface at 0 K, with one dopant atom in each cell. It has no steps, dislocations, vacancies, clusters or second phases, which can dominate a real sample, and nothing tests whether so much of the dopant would dissolve.", "interface": "Calculated figures here are r²SCAN's, unless another method is named. Sc₃Si₅ (AlB₂ type with ordered vacancies, space group P-62m, with a = 6.30 and c = 3.89 Å before straining) is laid with its (11-20) face on Si(001), and its [0 0 0 1] direction along the semiconductor's [1 −1 0]. The semiconductor has r²SCAN's own lattice, and the contact is strained to fit it, by −0.9% along that direction and +5.8% across it. That leaves it under a mean tension of 2.7 GPa, which a relaxed film lacks. That stress lowers a dopant's energy inside the contact by about 0.08 eV for each 5 Å³ that it adds, and does the opposite for one that shrinks the crystal. This orientation was picked because it fits a small cell, and needn't be the one in which a real film grows. The Si ends in a plane of 6 Si, with 1 bond between those atoms. The next plane has 4 Si, and the one over it 6 Sc. The bonds from the semiconductor to the contact, up to 1.2 times the sum of the covalent radii, are 12 Si–Sc of 2.97 to 3.13 Å and 8 Si–Si of 2.37 to 2.38 Å. The slab has 29 Å of the semiconductor under 17 Å of the contact. The contact's far face is held on the strained crystal's sites, and is bare. Hydrogen closes every bond of the semiconductor's far face. The learned potential PET-MAD searched over where each crystal ends and how the two lie, with single atoms of Sc and Si added or removed, and r²SCAN relaxed 10 of its lowest structures. The lowest of those was taken. Short anneals with that potential then found no lower arrangement of the same atoms. The search may have missed a lower structure, and kept only abrupt ones, so any mixing or further reaction of the two crystals is left out. The structure wasn't compared with a measured one.", "definitions": "The segregation energy is that of the cell with H on the lowest site found at the interface, less that with it on the lowest found in one side's interior, both as an interstitial. It is negative where the dopant prefers the interface, which reaches from about 2.7 Å under the boundary to 4.2 Å over it. The boundary is the height at which Si, below, meets Sc₃Si₅. The energies in sites count from that lowest site at the interface. Every cell is neutral and has one dopant, so in an interior too the dopants form a sheet. Its carriers can pass to the other side, 1 to 2 nm away, so that reference isn't a bulk crystal's at a set Fermi level. The shift is the doped cell's barrier for electrons less the clean cell's, from the electrostatic potential at the deep atoms of each side, so that it includes any band bending in the first 1 to 2 nm. The barrier for holes changes by as much the other way. A barrier lies between the Fermi level and a band edge of bulk Si, and is negative where the Fermi level is in that band. H was also tried in place of Sc or Si, with DFT only where the potential put that near the lowest. Sites that replace different atoms are compared at the chemical potentials that the crystals Si and Sc₃Si₅ set.", "warnings": ["Some of these results are doubtful; see the notes after them."], "dopant_density_in_1e14_per_cm2": 1.12, "segregation_energy_eV": {"from the interior of Si": {"r2SCAN": -1.64, "HSE06": -1.85}, "from the interior of Sc₃Si₅": {"r2SCAN": -0.08, "HSE06": -0.16}}, "electron_barrier_shift_eV": {"r2SCAN": 0.0, "HSE06": 0.01}, "lowest_site_at_the_interface": {"relaxed_in": "r2SCAN", "place": "the interface", "sort": "as an interstitial", "height_over_the_boundary_A": 0.5, "neighbours": "1 Si at 1.56 Å and 2 Sc at 2.31 to 2.33 Å", "largest_move_of_another_atom_A": 0.8}, "partition_energy_eV": {"inside Sc₃Si₅ less inside Si": {"r2SCAN": -1.56, "HSE06": -1.69}}, "barriers_eV": {"r2SCAN": {"clean": {"for electrons": 0.06, "for holes": 0.71}, "doped": {"for electrons": 0.06, "for holes": 0.71}}, "HSE06": {"clean": {"for electrons": 0.14, "for holes": 1.01}, "doped": {"for electrons": 0.15, "for holes": 1.0}}}, "at_a_lower_density_in_r2SCAN": {"dopant_density_in_1e14_per_cm2": 0.56, "segregation_energy_eV": {"from the interior of Si": -1.61, "from the interior of Sc₃Si₅": -0.01}, "electron_barrier_shift_eV": 0.0, "neighbours_at_the_interface": "1 Si at 1.56 Å and 2 Sc at 2.32 Å"}, "sites": [{"relaxed_in": "r2SCAN", "place": "the interior of Si", "sort": "as an interstitial", "height_over_the_boundary_A": -14.9, "neighbours": "2 Si at 1.61 Å", "counts_as_the_interface": false, "energy_eV": {"r2SCAN": 1.64, "HSE06": 1.85}}, {"relaxed_in": "r2SCAN", "place": "the interface", "sort": "as an interstitial", "height_over_the_boundary_A": 0.5, "neighbours": "1 Si at 1.56 Å and 2 Sc at 2.31 to 2.33 Å", "largest_move_of_another_atom_A": 0.8, "counts_as_the_interface": true, "energy_eV": {"r2SCAN": 0.0, "HSE06": 0.0}, "electron_barrier_shift_eV": {"r2SCAN": 0.0, "HSE06": 0.01}}, {"relaxed_in": "r2SCAN", "place": "the interface", "sort": "as an interstitial", "height_over_the_boundary_A": 0.6, "neighbours": "1 Si at 1.65 Å and 2 Sc at 2.17 Å", "largest_move_of_another_atom_A": 0.9, "counts_as_the_interface": true, "energy_eV": {"r2SCAN": 0.25}, "electron_barrier_shift_eV": {"r2SCAN": 0.04}}, {"relaxed_in": "r2SCAN", "place": "the interface", "sort": "as an interstitial", "height_over_the_boundary_A": 0.7, "neighbours": "1 Si at 1.69 Å and 2 Sc at 2.12 Å", "counts_as_the_interface": true, "energy_eV": {"r2SCAN": 0.28}, "electron_barrier_shift_eV": {"r2SCAN": 0.0}}, {"relaxed_in": "r2SCAN", "place": "the interface", "sort": "as an interstitial", "height_over_the_boundary_A": 1.1, "neighbours": "1 Si at 1.79 Å and 2 Sc at 2.02 Å", "counts_as_the_interface": true, "energy_eV": {"r2SCAN": 0.26}, "electron_barrier_shift_eV": {"r2SCAN": 0.01}}, {"relaxed_in": "r2SCAN", "place": "the interface", "sort": "in place of Si", "height_over_the_boundary_A": 2.6, "neighbours": "3 Sc at 2.01 to 2.02 Å", "replaces_atom": 170, "moved_off_that_site_A": 1.5, "counts_as_the_interface": true, "energy_eV": {"r2SCAN": 0.17}, "electron_barrier_shift_eV": {"r2SCAN": -0.06}}, {"relaxed_in": "r2SCAN", "place": "the interior of Sc₃Si₅", "sort": "as an interstitial", "height_over_the_boundary_A": 6.9, "neighbours": "3 Sc at 2.07 to 2.11 Å", "counts_as_the_interface": false, "energy_eV": {"r2SCAN": 0.08, "HSE06": 0.16}}, {"relaxed_in": "r2SCAN", "place": "the interior of Sc₃Si₅", "sort": "as an interstitial", "height_over_the_boundary_A": 10.0, "neighbours": "3 Sc at 2.09 to 2.13 Å", "counts_as_the_interface": false, "energy_eV": {"r2SCAN": 0.1}}], "change_in_an_electrons_potential_energy": {"about": "In r²SCAN, with the dopant on that lowest site: the median over the other atoms in slices of 4 Å, against the deep atoms of Si.", "height_over_the_boundary_A": [-29, -27, -22, -18, -14, -10, -6, -2, 2, 6, 10, 14, 17], "eV": [0.0, 0.0, 0.0, 0.0, 0.0, 0.0, 0.0, 0.02, 0.0, 0.06, 0.01, 0.0, 0.0]}, "structures": {"about": "Cartesian positions in Å, both relaxed in r²SCAN. The doped one has the lowest site at the interface, and began from PET-MAD's relaxed structure. Atoms count from 1.", "cell": [[7.6993, 0.0, 0.0], [0.0, 11.5489, 0.0], [0.0, 0.0, 61.4403]], "boundary_z": 37.01, "held_atoms": [1, 2, 9, 10, 17, 18, 25, 26, 33, 34, 41, 42, 49, 50, 51, 52, 53, 54, 55, 56, 57, 58, 59, 60, 203, 204, 205, 206, 207, 208, 231, 232, 233, 234, 235, 236], "clean": ["Si 1.612 9.623 7.817", "Si 1.960 11.547 9.103", "Si 3.880 7.698 10.462", "Si 3.843 9.622 11.823", "Si 5.769 5.773 13.184", "Si 5.771 7.698 14.546", "Si 7.696 3.849 15.907", "Si 7.696 5.773 17.268", "Si 1.611 1.923 7.817", "Si 1.960 3.848 9.103", "Si 3.880 11.547 10.463", "Si 3.843 1.923 11.823", "Si 5.768 9.623 13.184", "Si 5.771 11.548 14.545", "Si 7.696 7.698 15.907", "Si 7.696 9.623 17.268", "Si 1.612 5.772 7.815", "Si 1.960 7.697 9.101", "Si 3.880 3.848 10.462", "Si 3.844 5.773 11.822", "Si 5.768 1.924 13.184", "Si 5.771 3.849 14.545", "Si 7.696 11.548 15.907", "Si 7.696 1.924 17.268", "Si 5.461 9.623 7.817", "Si 5.809 11.547 9.104", "Si 0.031 7.698 10.462", "Si 7.694 9.623 11.823", "Si 1.919 5.773 13.184", "Si 1.922 7.698 14.546", "Si 3.846 3.849 15.907", "Si 3.847 5.773 17.270", "Si 5.461 1.923 7.818", "Si 5.810 3.848 9.103", "Si 0.031 11.548 10.463", "Si 7.693 1.924 11.823", "Si 1.919 9.623 13.184", "Si 1.922 11.548 14.546", "Si 3.846 7.698 15.908", "Si 3.847 9.623 17.269", "Si 5.461 5.773 7.819", "Si 5.810 7.699 9.102", "Si 0.031 3.848 10.463", "Si 7.693 5.774 11.823", "Si 1.919 1.924 13.184", "Si 1.922 3.849 14.545", "Si 3.846 11.548 15.908", "Si 3.847 1.924 17.270", "H 0.139 9.620 7.616", "H 2.179 9.625 6.444", "H 0.138 1.923 7.613", "H 2.178 1.923 6.444", "H 0.140 5.771 7.607", "H 2.183 5.771 6.444", "H 6.030 9.625 6.444", "H 3.989 9.624 7.611", "H 3.988 1.925 7.616", "H 6.027 1.922 6.444", "H 6.025 5.771 6.445", "H 3.988 5.775 7.619", "Si 1.921 1.924 18.631", "Si 1.921 3.849 19.993", "Si 3.847 11.548 21.353", "Si 3.847 1.924 22.714", "Si 5.771 9.623 24.077", "Si 5.768 11.547 25.440", "Si 7.697 7.697 26.792", "Si 7.697 9.624 28.146", "Si 1.915 5.775 29.522", "Si 1.898 7.696 30.891", "Si 3.847 3.857 32.232", "Si 1.921 5.773 18.631", "Si 1.922 7.698 19.992", "Si 3.847 3.849 21.352", "Si 3.847 5.773 22.714", "Si 5.769 1.923 24.079", "Si 5.769 3.849 25.440", "Si 7.697 0.002 26.793", "Si 7.697 1.924 28.158", "Si 1.897 9.624 29.532", "Si 1.901 0.002 30.892", "Si 3.847 7.711 32.206", "Si 1.921 9.623 18.631", "Si 1.921 11.548 19.992", "Si 3.847 7.698 21.353", "Si 3.847 9.624 22.714", "Si 5.769 5.774 24.079", "Si 5.767 7.700 25.440", "Si 7.697 3.848 26.797", "Si 7.697 5.775 28.154", "Si 1.920 1.922 29.522", "Si 1.921 3.849 30.879", "Si 3.847 11.531 32.213", "Si 5.772 1.924 18.631", "Si 5.773 3.849 19.993", "Si 7.697 11.548 21.355", "Si 7.697 1.923 22.720", "Si 1.924 9.623 24.077", "Si 1.926 11.547 25.440", "Si 3.847 7.705 26.812", "Si 3.847 9.624 28.191", "Si 5.779 5.775 29.522", "Si 5.795 7.696 30.891", "Si 7.696 3.840 32.241", "Si 5.772 5.773 18.631", "Si 5.772 7.698 19.992", "Si 7.697 3.849 21.358", "Si 7.697 5.775 22.720", "Si 1.926 1.923 24.079", "Si 1.925 3.849 25.440", "Si 3.847 11.541 26.810", "Si 3.847 1.920 28.165", "Si 5.797 9.624 29.532", "Si 5.793 0.002 30.892", "Si 7.696 7.661 32.301", "Si 5.772 9.623 18.631", "Si 5.772 11.548 19.992", "Si 7.697 7.698 21.355", "Si 7.697 9.623 22.717", "Si 1.925 5.774 24.079", "Si 1.927 7.700 25.440", "Si 3.847 3.849 26.807", "Si 3.847 5.777 28.168", "Si 5.774 1.922 29.522", "Si 5.773 3.849 30.879", "Si 7.696 0.042 32.299", "Si 3.846 5.809 33.565", "Si 5.703 2.028 34.978", "Si 5.066 3.852 36.390", "Si 7.696 0.201 37.576", "Si 3.847 9.616 33.587", "Si 5.723 5.667 34.976", "Si 5.811 7.656 36.257", "Si 3.846 1.902 33.548", "Si 5.766 9.623 34.952", "Si 5.719 0.039 36.260", "Si 7.696 7.516 37.722", "Si 7.696 5.704 33.667", "Si 1.990 2.028 34.978", "Si 2.627 3.852 36.390", "Si 3.846 0.170 37.734", "Si 7.696 9.631 33.609", "Si 1.970 5.667 34.976", "Si 1.881 7.657 36.257", "Si 7.696 1.983 33.689", "Si 1.927 9.623 34.952", "Si 1.974 0.039 36.260", "Si 3.846 7.515 37.580", "Sc 5.730 5.645 38.665", "Sc 5.792 2.062 38.659", "Sc 5.774 9.625 38.505", "Si 7.696 8.463 40.031", "Si 7.696 11.102 39.849", "Si 7.696 3.878 39.493", "Si 7.696 1.880 40.725", "Si 7.696 5.928 40.666", "Sc 5.781 0.092 41.779", "Sc 5.760 7.609 41.782", "Sc 5.772 3.851 41.670", "Si 7.696 2.369 43.061", "Si 7.696 5.395 43.002", "Si 7.696 9.623 42.428", "Si 7.696 7.673 43.831", "Si 7.696 0.046 43.830", "Sc 1.963 5.645 38.665", "Sc 1.901 2.062 38.659", "Sc 1.918 9.625 38.506", "Si 3.846 8.142 39.850", "Si 3.846 10.765 40.042", "Si 3.846 3.824 39.543", "Si 3.846 1.756 40.666", "Si 3.846 5.828 40.740", "Sc 1.912 0.092 41.779", "Sc 1.932 7.609 41.782", "Sc 1.921 3.851 41.670", "Si 3.846 2.286 42.998", "Si 3.846 5.348 43.068", "Si 3.846 9.626 42.438", "Si 3.846 7.661 43.840", "Si 3.846 0.022 43.839", "Sc 5.782 5.914 44.964", "Sc 5.764 1.788 44.961", "Sc 5.775 9.625 44.739", "Si 7.696 8.082 46.165", "Si 7.696 11.174 46.166", "Si 7.696 3.846 45.509", "Si 7.696 1.919 46.977", "Si 7.696 5.784 46.978", "Sc 5.770 0.152 48.126", "Sc 5.772 7.549 48.126", "Sc 5.769 3.851 47.872", "Si 7.696 2.297 49.312", "Si 7.696 5.402 49.315", "Si 7.696 9.626 48.685", "Si 7.696 7.701 50.164", "Si 7.696 -0.001 50.164", "Sc 5.771 5.949 51.251", "Sc 5.772 1.751 51.251", "Sc 5.772 9.624 51.050", "Si 7.696 8.220 52.550", "Si 7.696 11.029 52.549", "Si 7.696 3.850 51.865", "Si 7.696 1.890 53.252", "Si 7.696 5.809 53.252", "Sc 5.771 0.134 54.376", "Sc 5.771 7.565 54.376", "Sc 5.771 3.849 54.126", "Si 7.696 9.624 54.940", "Sc 1.911 5.914 44.963", "Sc 1.928 1.788 44.961", "Sc 1.917 9.625 44.739", "Si 3.846 8.094 46.174", "Si 3.846 11.153 46.172", "Si 3.846 3.856 45.514", "Si 3.846 1.911 46.975", "Si 3.846 5.789 46.975", "Sc 1.922 0.152 48.126", "Sc 1.920 7.549 48.126", "Sc 1.924 3.851 47.872", "Si 3.846 2.293 49.312", "Si 3.847 5.407 49.311", "Si 3.846 9.624 48.685", "Si 3.846 7.702 50.164", "Si 3.846 -0.002 50.165", "Sc 1.922 5.949 51.251", "Sc 1.921 1.751 51.251", "Sc 1.921 9.624 51.050", "Si 3.847 8.220 52.549", "Si 3.847 11.027 52.550", "Si 3.847 3.849 51.864", "Si 3.846 1.890 53.252", "Si 3.846 5.809 53.252", "Sc 1.922 0.134 54.376", "Sc 1.922 7.565 54.376", "Sc 1.922 3.849 54.126", "Si 3.846 9.624 54.940"], "doped": ["Si 1.612 9.623 7.725", "Si 1.960 11.547 9.010", "Si 3.880 7.697 10.367", "Si 3.842 9.622 11.726", "Si 5.767 5.773 13.085", "Si 5.768 7.697 14.445", "Si 7.693 3.847 15.803", "Si 7.693 5.772 17.163", "Si 1.611 1.923 7.725", "Si 1.960 3.848 9.010", "Si 3.880 11.547 10.368", "Si 3.842 1.923 11.726", "Si 5.767 9.622 13.085", "Si 5.768 11.547 14.444", "Si 7.693 7.697 15.804", "Si 7.693 9.621 17.164", "Si 1.612 5.772 7.723", "Si 1.960 7.697 9.009", "Si 3.880 3.848 10.368", "Si 3.842 5.773 11.726", "Si 5.767 1.923 13.085", "Si 5.769 3.847 14.444", "Si 7.693 11.546 15.804", "Si 7.693 1.922 17.163", "Si 5.461 9.623 7.724", "Si 5.809 11.547 9.011", "Si 0.031 7.698 10.367", "Si 7.692 9.622 11.726", "Si 1.917 5.773 13.085", "Si 1.919 7.697 14.445", "Si 3.844 3.847 15.804", "Si 3.843 5.772 17.164", "Si 5.461 1.923 7.725", "Si 5.810 3.848 9.011", "Si 0.031 11.547 10.368", "Si 7.692 1.923 11.726", "Si 1.917 9.622 13.085", "Si 1.919 11.547 14.445", "Si 3.844 7.697 15.805", "Si 3.843 9.622 17.165", "Si 5.461 5.773 7.726", "Si 5.810 7.699 9.010", "Si 0.031 3.848 10.368", "Si 7.692 5.773 11.726", "Si 1.917 1.923 13.085", "Si 1.919 3.848 14.444", "Si 3.844 11.547 15.805", "Si 3.843 1.923 17.164", "H 0.139 9.620 7.524", "H 2.179 9.625 6.352", "H 0.138 1.923 7.521", "H 2.178 1.923 6.352", "H 0.140 5.771 7.514", "H 2.183 5.771 6.351", "H 6.030 9.625 6.352", "H 3.989 9.624 7.518", "H 3.988 1.925 7.523", "H 6.027 1.922 6.352", "H 6.025 5.771 6.352", "H 3.988 5.775 7.527", "Si 1.917 1.922 18.523", "Si 1.917 3.847 19.883", "Si 3.843 11.547 21.241", "Si 3.843 1.923 22.600", "Si 5.766 9.621 23.959", "Si 5.764 11.545 25.320", "Si 7.692 7.696 26.669", "Si 7.691 9.622 28.021", "Si 1.909 5.778 29.398", "Si 1.893 7.703 30.763", "Si 3.840 3.860 32.091", "Si 1.918 5.771 18.523", "Si 1.918 7.696 19.883", "Si 3.843 3.847 21.241", "Si 3.843 5.770 22.601", "Si 5.764 1.923 23.963", "Si 5.765 3.847 25.325", "Si 7.691 0.000 26.672", "Si 7.692 1.918 28.039", "Si 1.894 9.622 29.399", "Si 1.900 -0.009 30.765", "Si 3.839 7.724 32.076", "Si 1.918 9.621 18.524", "Si 1.917 11.547 19.883", "Si 3.843 7.696 21.242", "Si 3.842 9.621 22.599", "Si 5.765 5.771 23.963", "Si 5.763 7.698 25.320", "Si 7.692 3.845 26.681", "Si 7.692 5.775 28.032", "Si 1.917 1.914 29.398", "Si 1.914 3.846 30.743", "Si 3.840 11.506 32.091", "Si 5.769 1.923 18.524", "Si 5.769 3.847 19.884", "Si 7.693 11.547 21.244", "Si 7.693 1.922 22.607", "Si 1.919 9.621 23.961", "Si 1.922 11.544 25.322", "Si 3.844 7.703 26.691", "Si 3.847 9.621 28.067", "Si 5.777 5.778 29.402", "Si 5.797 7.698 30.774", "Si 7.694 3.831 32.107", "Si 5.768 5.771 18.524", "Si 5.768 7.696 19.883", "Si 7.693 3.847 21.246", "Si 7.693 5.772 22.607", "Si 1.922 1.922 23.965", "Si 1.921 3.847 25.326", "Si 3.844 11.538 26.689", "Si 3.844 1.916 28.043", "Si 5.794 9.622 29.410", "Si 5.790 -0.005 30.775", "Si 7.700 7.678 32.184", "Si 5.768 9.621 18.524", "Si 5.768 11.547 19.883", "Si 7.693 7.695 21.244", "Si 7.693 9.621 22.603", "Si 1.921 5.771 23.965", "Si 1.923 7.698 25.322", "Si 3.844 3.848 26.691", "Si 3.844 5.777 28.050", "Si 5.769 1.915 29.402", "Si 5.770 3.847 30.748", "Si 7.700 0.029 32.174", "Si 3.821 5.818 33.419", "Si 5.698 1.937 34.796", "Si 4.958 3.850 35.985", "Si 7.698 0.233 37.352", "Si 3.843 9.601 33.494", "Si 5.727 5.753 34.795", "Si 5.896 7.651 36.183", "Si 3.824 1.896 33.388", "Si 5.767 9.617 34.861", "Si 5.629 0.035 36.183", "Si 7.692 7.578 37.773", "Si 7.711 5.701 33.518", "Si 1.998 2.008 34.860", "Si 2.561 3.849 36.296", "Si 3.849 0.112 37.784", "Si 7.699 9.640 33.516", "Si 1.962 5.682 34.861", "Si 1.792 7.641 36.178", "Si 7.712 1.973 33.552", "Si 1.926 9.617 34.872", "Si 2.064 0.047 36.175", "Si 3.846 7.497 37.372", "Sc 5.705 5.719 38.749", "Sc 5.813 1.994 38.738", "Sc 5.772 9.628 38.537", "Si 7.699 9.203 40.424", "Si 7.700 11.487 39.624", "Si 7.697 3.885 39.493", "Si 7.700 1.963 40.893", "Si 7.703 5.981 40.639", "Sc 5.786 0.017 41.747", "Sc 5.767 7.695 41.746", "Sc 5.776 3.854 41.698", "Si 7.700 2.713 43.277", "Si 7.701 5.391 42.983", "Si 7.698 9.667 42.720", "Si 7.697 7.627 43.842", "Si 7.696 0.229 43.789", "Sc 1.998 5.656 38.675", "Sc 1.894 2.054 38.665", "Sc 1.918 9.628 38.519", "Si 3.842 7.779 39.644", "Si 3.844 10.076 40.421", "Si 3.855 3.829 39.571", "Si 3.844 1.707 40.652", "Si 3.847 5.763 40.934", "Sc 1.905 0.023 41.743", "Sc 1.929 7.690 41.743", "Sc 1.922 3.854 41.683", "Si 3.845 2.303 42.986", "Si 3.843 4.969 43.297", "Si 3.844 9.584 42.716", "Si 3.846 7.467 43.781", "Si 3.845 0.071 43.845", "Sc 5.802 5.879 44.964", "Sc 5.741 1.822 44.964", "Sc 5.771 9.623 44.782", "Si 7.695 8.086 46.167", "Si 7.695 11.207 46.121", "Si 7.696 3.839 45.587", "Si 7.695 1.908 46.994", "Si 7.695 5.803 47.002", "Sc 5.774 0.145 48.121", "Sc 5.767 7.557 48.120", "Sc 5.770 3.851 47.890", "Si 7.695 2.290 49.321", "Si 7.695 5.402 49.333", "Si 7.695 9.624 48.680", "Si 7.695 7.704 50.163", "Si 7.695 -0.006 50.167", "Sc 5.771 5.955 51.258", "Sc 5.772 1.745 51.258", "Sc 5.771 9.625 51.053", "Si 7.696 8.214 52.547", "Si 7.696 11.022 52.556", "Si 7.696 3.852 51.867", "Si 7.696 1.890 53.252", "Si 7.696 5.809 53.252", "Sc 5.771 0.134 54.376", "Sc 5.771 7.565 54.376", "Sc 5.771 3.849 54.126", "Si 7.696 9.624 54.940", "Sc 1.890 5.882 44.968", "Sc 1.952 1.820 44.967", "Sc 1.921 9.623 44.786", "Si 3.846 8.044 46.116", "Si 3.845 11.159 46.169", "Si 3.845 3.861 45.597", "Si 3.846 1.896 47.002", "Si 3.846 5.796 46.994", "Sc 1.917 0.146 48.122", "Sc 1.924 7.557 48.121", "Sc 1.921 3.851 47.891", "Si 3.846 2.296 49.332", "Si 3.846 5.411 49.321", "Si 3.845 9.627 48.680", "Si 3.846 7.706 50.166", "Si 3.846 -0.004 50.164", "Sc 1.922 5.956 51.258", "Sc 1.921 1.744 51.258", "Sc 1.921 9.625 51.053", "Si 3.847 8.224 52.554", "Si 3.847 11.033 52.548", "Si 3.846 3.847 51.867", "Si 3.847 1.890 53.252", "Si 3.847 5.809 53.252", "Sc 1.922 0.134 54.376", "Sc 1.922 7.565 54.376", "Sc 1.922 3.849 54.126", "Si 3.847 9.624 54.940", "H 5.687 3.849 37.362"]}, "notes_on_the_results": {"warnings": ["On some of the other sites r²SCAN's Fermi level reaches a band edge, which limits their shifts."]}, "run_times": ["r²SCAN relaxation in our DFT code, 39 runs (236 to 237 atoms): 305 to 989 s each on 16 vCPUs (AMD EPYC).", "search of the dopant's sites with the learned potential PET-MAD (236 atoms): 928 s on 16 vCPUs (AMD EPYC).", "r²SCAN single point in our DFT code, 10 runs (2 to 237 atoms): 3 to 722 s each on 16 vCPUs (AMD EPYC).", "r²SCAN relaxation in our DFT code, 7 runs (237 to 473 atoms): 457 to 1,100 s each on 32 vCPUs (AMD EPYC).", "r²SCAN single point in our DFT code, 13 runs (236 to 473 atoms): 354 to 888 s each on 32 vCPUs (AMD EPYC).", "run in our DFT code that needed a larger machine (237 atoms): 457 s on 16 vCPUs (AMD EPYC).", "HSE06 single point in our DFT code, 7 runs (236 to 237 atoms): 119 to 405 s each on 32 vCPUs (AMD EPYC).", "HSE06 single point in our DFT code (236 atoms): 242 s on 16 vCPUs (AMD EPYC).", "r²SCAN band edges of a bulk crystal in our DFT code, 2 runs (2 atoms): 5 s each on 16 vCPUs (AMD EPYC).", "HSE06 band edges of a bulk crystal in our DFT code (2 atoms): 7 s on 16 vCPUs (AMD EPYC)."]}